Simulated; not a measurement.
{"formula": "V2WMn", "space_group": "F-43m", "property": "Bader charges", "method": {"name": "r²SCAN, with Bader's analysis of the density", "program": "our DFT code", "known_error": "In our tests on over 100 crystals, our DFT code's and VASP's mean charges of an element differed by 0.01 e in the median, and by about 0.3 e at most, in perchlorates, where our DFT code's match a calculation with all the electrons."}, "notes": ["Sites are numbered by element in the order of the structure's list, and are given only where an element's atoms differ by 0.05 e or more.", "A Bader charge is not an oxidation state: in a salt it's usually smaller, and in an alloy it also counts how the atoms share the space.", "Our own script averages the atoms' charges, and gives any maximum of the density on a bond between two like atoms of a non-metal or metalloid to those atoms.", "Electrons between the atoms, as in an electride, count as an atom's unless the density has a maximum there.", "The values leave out spin–orbit coupling.", "The remaining notes are on the crystal's structure and ground state.", "r²SCAN can give a metal moments that are too large, or that the real one lacks, and can choose the wrong order."], "values": {"mean_charges_e": {"V": 0.61, "W": -0.77, "Mn": -0.45}, "charges_of_unlike_sites_e": {"V1": 0.72, "V2": 0.5}, "mean_basin_volumes_Å3": {"V": 10.7, "W": 18.7, "Mn": 13.1}}, "structure": {"cell": {"a": 5.975}, "sites": [["V", "4a", 0, 0, 0], ["V", "4c", 0.25, 0.25, 0.25], ["W", "4b", 0.5, 0.5, 0.5], ["Mn", "4d", 0.75, 0.75, 0.75]], "relaxed_in": "r²SCAN", "starting_structure": "a calculated one from the Open Quantum Materials Database"}, "ground_state": {"method": "r²SCAN", "program": "our DFT code", "energy_above_hull_meV_per_atom": 119, "magnetic_order": "ferrimagnetic"}, "notes_on_the_results": {"notes": ["The remaining notes are on the crystal's structure and ground state.", "Another structure of this formula, one built by analogy with a form of V₂CrMn, in space group Fm-3m, lies 46 meV per atom below the crystal."]}, "run_times": {"this_property": ["Our DFT code, r²SCAN single point with Bader charges (4 atoms, 16×16×16 k-mesh, spin-polarised): 2.0 min on 4 vCPUs (Intel Xeon)."]}}